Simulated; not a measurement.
{"formula": "K2CaNpTe4", "space_group": "P2/m", "property": "effective masses", "method": {"name": "r²SCAN+rVV10 without spin–orbit coupling or phonons, as the bare bands' conductivity masses, averaged over each edge's carriers at 300 K", "program": "The DFT code and BoltzTraP2 26.3.1", "known_error": "We have no test on magnets or on bands as narrow as its electrons', whose masses depend strongly on the functional, and whose real carriers often hop as small polarons."}, "notes": ["A carrier's mass is the harmonic mean over directions.", "The distance to the next band is the least at one k-point, among the states within 0.1 eV of the edge.", "The masses are averaged over magnetic domains.", "The moments are held in their order, which a real crystal may have lost at 300 K. Another order, even of nearly the same energy, can halve or double a heavy mass.", "Values are capped at 50 mₑ. A heavier mass is only rough, and the interpolation's noise can make it far too light.", "The magnetic cell is 4 times as large as the crystal's primitive cell. That folds the bands, so the next band can be the same one, brought from another wavevector.", "In reality an actinide's 5f bands are much changed by spin–orbit coupling and by correlation, which are left out, so the figures for any edge that is made of them are only a rough guide.", "The remaining notes are on the crystal's structure and ground state.", "A partly filled 5f shell has several states in r²SCAN, and a calculation can end in one that is up to 0.1 eV per atom above the lowest, with another gap and another ranking of the magnetic orders.", "The ground state's moments on neptunium are the spins alone, without the orbital moments that spin–orbit coupling brings. The real moments on neptunium, and their order, may be quite different, or they may vanish.", "With moments on an open 5f shell, the gap in r²SCAN+rVV10 was typically one to two thirds of HSE06's in our tests, both without spin–orbit coupling, which may narrow them.", "With spin–orbit coupling a gap in r²SCAN+rVV10 is usually too narrow, so it needn't be nearer the real one than the gap without.", "r²SCAN+rVV10 can choose the wrong magnetic order, or give one to a crystal that really has none."], "caution": "The crystal's structure or ground state is in some doubt; see the notes after the results.", "structure": {"cell": {"a": 7.827, "b": 4.556, "c": 8.465, "beta": 107.81}, "sites": [["K", "1a", 0, 0, 0], ["K", "1e", 0.5, 0.5, 0], ["Ca", "1f", 0, 0.5, 0.5], ["Np", "1g", 0.5, 0, 0.5], ["Te", "2m", 0.2502, 0, 0.712], ["Te", "2n", 0.2712, 0.5, 0.2883]], "relaxed_in": "r²SCAN+rVV10", "starting_structure": "a calculated one from the Alexandria database"}, "values": {"electron_mass_mₑ": 9.0, "electron_masses_by_direction_mₑ": {"along b": 6.2, "at 4° from a": 6.5, "at 4° from the normal to the ab plane": "over 50"}, "electron_density_of_states_mass_mₑ": 7.9, "effective_density_of_conduction_states_at_300_K_per_cm3": 5.6e+20, "distance_to_the_next_conduction_band_of_its_spin_eV": 0.0, "hole_mass_mₑ": 1.1, "hole_masses_by_direction_mₑ": {"along b": 0.49, "at 8° from the normal to the bc plane": 2.0, "at 8° from c": 5.1}, "hole_density_of_states_mass_mₑ": 1.5, "effective_density_of_valence_states_at_300_K_per_cm3": 4.5e+19, "distance_to_the_next_valence_band_of_its_spin_eV": 0.04}, "ground_state": {"method": "r²SCAN+rVV10", "program": "dft", "energy_above_hull_meV_per_atom": 16, "magnetic_order": "antiferromagnetic"}, "notes_on_the_results": {"notes": ["Electrons: 6.18 mₑ along b, 6.47 at 4° from a and 62 at 4° from the normal to the ab plane, with a harmonic mean of 9.03. Their density-of-states mass, with all bands and valleys, is 7.91 mₑ. At the edge's own wavevector, the next band of its spin lies 0.04 eV higher. Among the states within 0.1 eV of the edge, that vertical distance falls to zero.", "The remaining notes are on the crystal's structure and ground state.", "The ground state's band edges weren't searched for again with spin–orbit coupling, so its gap with that may be too wide."]}, "run_times": {"this_property": ["r²SCAN+rVV10 single point with band energies, 5 runs (32 atoms, 40 k-points, spin-polarised): from 12 min (bands at 245 k-points) to 29 min (bands at 320 k-points) on 32 vCPUs, summing to 85 min.", "BoltzTraP2, band interpolation and Boltzmann transport (32 atoms, 32 bands, 506 irreducible k-points): 4 s on 4 vCPUs (AMD EPYC).", "Together these used 45 vCPU-hours."]}}